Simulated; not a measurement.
{"formula": "La2Sc2Mg15", "space_group": "R-3m", "property": "magnetic ordering temperature, exchange couplings and magnons", "method": {"name": "r²SCAN linear response, with a classical Monte Carlo", "program": "The DFT code and UppASD 6.0.2"}, "notes": ["The spins are turned slightly, with all the electrons free to relax, and the energy is mapped on E = −Σ J e·e over pairs of unit vectors, so a positive J favours parallel spins.", "The model leaves out anisotropy, which can hold a collinear order against a small gain.", "The Curie–Weiss temperature is much rougher than an ordering temperature, and can have the wrong sign where couplings compete.", "A coupling's neighbours are the number of such pairs that an atom of its first site has, on average.", "The remaining notes are on the crystal's structure and ground state.", "r²SCAN can give a metal moments that are too large, or that the real one lacks, and can choose the wrong order."], "caution": "Some of these results are doubtful; see the notes after them.", "structure": {"cell": {"a": 10.453, "c": 15.184}, "sites": [["La", "6c", 0, 0, 0.332], ["Sc", "6c", 0, 0, 0.0984], ["Mg", "9d", 0.5, 0, 0.5], ["Mg", "18f", 0.293, 0, 0], ["Mg", "18h", 0.1645, 0.8355, 0.4824]], "relaxed_in": "r²SCAN", "starting_structure": "a calculated one from the Alexandria database"}, "values": {"curie_temperature_K": null, "mean_field_temperature_K": null, "curie_weiss_temperature_K": 189, "model_keeps_the_order": false, "magnon_bandwidth_meV": null, "mean_spins_with_what_they_induce_μB": {"Sc": 0.72}, "chief_couplings": [{"pair": "Sc–Sc", "distance_Å": 2.99, "neighbours": 1, "J_meV": 49.4}, {"pair": "Sc–Sc", "distance_Å": 6.38, "neighbours": 3, "J_meV": 2.6}, {"pair": "Sc–Sc", "distance_Å": 7.88, "neighbours": 6, "J_meV": -0.8}]}, "ground_state": {"method": "r²SCAN", "program": "dft", "energy_above_hull_meV_per_atom": 40, "magnetic_order": "ferromagnetic", "kind_of_order_is_decided_in_this_method": false}, "notes_on_the_results": {"notes": ["In this calculation it is a metal.", "All of one atom's couplings add up to: Sc +48.7 meV. The model fades them out between 12 and 24 Å, and each sum is of the faded ones, though the chief couplings are given whole.", "Cooled in UppASD, the model ends in a spiral with a period of about 23 Å, 1.7 meV per spin below this order. That gain is 6.5% of the cooled state's energy. In that state the Sc–Sc pairs at 6.38 Å that are parallel in this order have a mean cosine of +0.34, and the Sc–Sc pairs at 7.88 Å that are parallel in this order have a mean cosine of +0.17.", "In a classical Monte Carlo (UppASD) the cooled state orders at 14 K, against 201 K in mean field. Since that state isn't the collinear order that was calculated, neither of its temperatures is given as a value. Couplings from small turns may not hold so far from the calculated order, so they suggest only that turning some spins would lower it. Moments this small change their size as they turn, which the model leaves out, so the temperatures may be wrong by a factor of two or more.", "The response is on a k-mesh of 200 points, with a smearing of 0.1 eV.", "A metal's distant couplings converge slowly. In our test on 142 metals of up to 16 atoms, by the force theorem, a k-mesh 1.5 times as fine, with the couplings faded out by 36 Å, changed the mean-field temperature by a median 1%. It changed those stiffnesses and magnon speeds that we would give as values by a median 3%, and one in ten by over 14%, and it reversed the order's stability against small turns in 9 of the metals.", "The remaining notes are on the crystal's structure and ground state.", "The magnetic order is undecided, since the lowest states are too close to rank with confidence."]}, "run_times": {"this_property": ["r²SCAN single point (19 atoms, 32 k-points, spin-polarised, light settings): 24 s on 4 vCPUs (Intel Xeon).", "r²SCAN single point with exchange couplings (19 atoms, 200 k-points, spin-polarised): 8.4 min on 16 vCPUs (Intel Xeon).", "UppASD, classical Heisenberg Monte Carlo temperature scan with the model's ground state (2 spins and 248 couplings per cell, supercells of some thousands of spins): 15 min on 2 vCPUs (AMD EPYC).", "Together these used 2.8 vCPU-hours."]}}